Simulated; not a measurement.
{"formula": "BAs", "space_group": "F-43m", "property": "the gap and the moments in a hybrid functional", "method": {"name": "a hybrid functional, starting from the crystal as relaxed in r²SCAN", "program": "dft", "settings": {"hybrid": "B3LYP"}, "run_in": "B3LYP", "as_run": ["The DFT code calculated the crystal as relaxed in r²SCAN, with no atom moved, in B3LYP, which has 20% exact exchange at every range, with parameters fitted to molecules."], "in_general": "Bands and any moments are made self-consistent in the hybrid from the ground state's magnetic order, with atoms held and without spin–orbit coupling. The less a crystal screens, the more exact exchange it needs. In our tests against 125 nonmagnetic solids' measured gaps, HSE06 was mostly nearer where PBE0 gave under 5 eV, which averaged 0.5 too wide. PBE0 was nearer above. Beyond 6.5 eV both fell short. The DFT code gives the levels and the moments, and our own scripts find the band edges among them."}, "notes": ["The DFT code calculated the crystal as relaxed in r²SCAN, with no atom moved, in B3LYP, which has 20% exact exchange at every range, with parameters fitted to molecules."], "values": {"band_gap_by_B3LYP_in_eV": 2.47}, "structure": {"cell": {"a": 4.784}, "sites": [["B", "4a", 0, 0, 0], ["As", "4c", 0.25, 0.25, 0.25]], "relaxed_in": "r²SCAN", "starting_structure": "a measured one from the Crystallography Open Database"}, "notes_on_the_results": {"notes": ["Band gap (B3LYP): 2.47 eV, indirect, from Γ to a point near k = (0.78, 0, 0). The least direct gap is 4.57 eV, at Γ. r²SCAN's own gap is 1.38 eV, and its least direct gap is 3.44 eV. Here k is in the reciprocal axes of the conventional cell."]}, "run_times": {"this_calculation": ["B3LYP single point with band energies (2 atoms, 8×8×8 k-mesh, bands at 2 k-points): 6 s on 16 vCPUs (Intel Xeon)."]}}